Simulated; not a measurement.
{"material": "amorphous Si₃₇Ge₂₇Te₃₆", "family": "selector and phase-change alloys", "design": {"base": "Ge", "second": "Si", "second_percent": 37, "third": "Te", "third_percent": 36, "fourth": null, "fourth_percent": 0}, "nominal_atomic_percent": {"Ge": 27.0, "Si": 37.0, "Te": 36.0}, "method": "One cell of this glass, which learned potentials quenched from the melt and DFT then relaxed. One cell's values scatter about the glass's. The melts were cooled under a load, which was chosen to bring six trial glasses near their measured densities. So fast a quench leaves more disorder than a real glass has, and the composition may really crystallise or unmix. VASP then calculated the cells in r²SCAN+rVV10 at one k-point, without spin. A cell counts as relaxed if no force is over 0.15 eV/Å. A learned potential proposes how the ions follow a strain or a field, and directions in which it slides are pinned. That can leave one cell's modulus a fifth too high. The moduli are Voigt's averages, an upper bound. Neighbours are counted within 0.4 Å of the sum of their covalent radii but not across four-membered rings, and their means are over the atoms. The mean bond length averages each kind of bond's median. The formation energy is from the elements' crystals and molecules, whose runs had their own cutoff and k-meshes, with no correction. The electrons' responses are plain r²SCAN's. The spectrum is of independent electrons on a finer mesh, with the empty bands raised by HSE06's shift. Tauc's line is fitted where α is 100,000 to 400,000 per cm. The index is at 1550 nm, from that spectrum alone. The index leaves out the defects' absorption, below the Tauc gap or under 0.25 eV in r²SCAN. A nearly gapless cell's index can be a fifth from the others'.", "check_against_measurements": {"summary": "Against measurements on chalcogenide films and glasses, this method's mean error, and its root-mean-square error in a change, were: density 3% low and 4% (32 cases, and 1 with no value); Young's modulus 14% low and 20% (32 cases); index 7% high and 11% (18 cases); dielectric constant κ 4% high and 24% (8 cases, and 2 with no value); Tauc gap 22% low and 29% (27 cases). Over amorphous materials of all sorts, they were 1% high and 2% for 50 bond lengths, and 1% high and 13% for 53 coordination numbers. Between like materials the Tauc gap did no better than predicting no change. There were too few cases to judge dielectric constant κ. No formation energy or thermal conductivity was compared.", "properties": {"density": {"bar": "met", "least_change_taken_as_resolved": "10%"}, "Young's modulus": {"bar": "missed, with an error in a change of 20%, against a bar of 13% and 44% for predicting no change", "least_change_taken_as_resolved": "22%"}, "refractive index": {"bar": "missed, with an error in a change of 11%, against a bar of 3.5% and 22% for predicting no change", "least_change_taken_as_resolved": "13%"}, "mean bond length": {"bar": "missed, with an error in a change of 2.7% among films, against a bar of 2% and 22% for predicting no change", "least_change_taken_as_resolved": "4%"}, "mean coordination number": {"bar": "missed, with an error in a change of 13% (15% among films), against a bar of 10% and 69% for predicting no change", "least_change_taken_as_resolved": "17%"}}, "failed": {"Tauc gap, between like materials": "an error in a change of 29%, against a bar of 9% and 24% for predicting no change"}}, "atoms_in_the_cell": {"Ge": 27, "Si": 37, "Te": 36}, "density_g_per_cm3": 4.451, "youngs_modulus_gpa": 39.633, "mean_coordination": 3.28, "mean_bond_length_angstrom": 2.497, "formation_energy_ev_per_atom": 0.109, "bulk_modulus_gpa": 29.176, "shear_modulus_gpa": 15.559, "failures": [], "structure_from_the_learned_potential": {"cubic_cell_side_angstrom": 14.148, "positions_angstrom": {"Ge": [[10.358, 9.743, 6.027], [11.16, 8.233, 12.931], [13.479, 0.014, 8.689], [5.208, 8.216, 3.874], [1.37, 14.136, 12.454], [12.136, 6.147, 13.986], [12.108, 2.179, 11.831], [0.119, 1.902, 1.233], [12.021, 10.154, 14.13], [10.554, 10.86, 10.014], [1.773, 5.179, 9.127], [8.772, 8.773, 13.609], [4.463, 1.97, 7.78], [0.995, 13.139, 10.216], [2.642, 12.563, 8.529], [4.539, 5.666, 1.372], [11.609, 0.445, 10.195], [1.594, 13.557, 5.434], [7.123, 11.719, 2.432], [3.789, 3.965, 6.334], [10.296, 2.486, 13.448], [9.858, 7.25, 9.628], [11.402, 13.457, 1.272], [9.853, 5.202, 11.018], [5.491, 12.434, 6.189], [8.406, 13.489, 3.615], [1.471, 3.55, 12.11]], "Si": [[6.539, 8.747, 8.175], [10.418, 10.368, 3.662], [0.964, 12.513, 0.036], [0.005, 1.916, 12.969], [8.6, 11.135, 13.084], [7.873, 8.618, 10.114], [12.206, 1.685, 5.433], [12.183, 13.521, 5.002], [11.739, 12.436, 11.324], [13.842, 11.305, 11.08], [3.275, 3.038, 13.629], [10.613, 1.568, 1.492], [14.069, 12.992, 3.723], [11.471, 8.741, 10.563], [12.075, 4.26, 10.733], [9.042, 13.236, 7.617], [13.809, 13.721, 1.542], [10.655, 11.472, 7.686], [7.502, 13.721, 5.827], [10.169, 6.571, 7.287], [1.964, 5.51, 6.692], [12.044, 9.474, 2.281], [4.938, 3.309, 4.312], [10.626, 12.674, 3.443], [0.045, 10.601, 13.276], [7.512, 12.354, 9.181], [10.853, 2.683, 7.164], [5.96, 11.012, 8.07], [8.344, 10.858, 10.76], [10.761, 12.086, 13.493], [8.146, 1.695, 10.193], [2.347, 2.823, 1.635], [3.657, 13.95, 6.765], [9.846, 1.059, 8.679], [2.826, 9.383, 1.295], [12.66, 12.514, 7.102], [4.692, 7.228, 8.188]], "Te": [[8.356, 0.984, 12.613], [12.109, 7.825, 6.253], [9.474, 4.473, 5.996], [8.404, 9.412, 2.438], [3.842, 0.744, 12.821], [12.532, 4.302, 8.27], [2.53, 8.402, 3.606], [0.014, 5.696, 11.345], [13.824, 9.156, 9.7], [0.062, 5.117, 5.197], [0.376, 1.551, 6.651], [3.978, 1.373, 2.975], [5.881, 5.386, 6.996], [6.354, 5.107, 3.169], [2.671, 7.952, 6.866], [6.796, 7.626, 12.119], [0.852, 11.346, 6.849], [8.31, 1.687, 2.494], [7.682, 4.138, 9.968], [11.963, 6.977, 2.415], [6.099, 0.175, 9.875], [2.082, 2.638, 9.734], [4.051, 10.739, 9.705], [5.187, 8.332, 1.076], [6.668, 2.022, 5.99], [6.469, 12.072, 14.075], [1.567, 8.596, 13.418], [5.362, 4.344, 13.421], [8.187, 8.098, 6.218], [5.01, 11.156, 3.947], [2.176, 5.167, 2.529], [3.776, 6.416, 10.394], [9.582, 5.04, 13.67], [14.044, 10.428, 3.553], [3.084, 11.935, 1.222], [12.333, 2.888, 2.931]]}}, "structure_relaxed_by_dft": {"cubic_cell_side_angstrom": 14.15, "positions_angstrom": {"Ge": [[10.388, 9.649, 6.11], [11.12, 8.14, 12.981], [13.471, 14.072, 8.761], [5.034, 8.264, 3.848], [1.3, 0.032, 12.458], [11.991, 6.036, 0.047], [12.045, 2.161, 11.822], [0.077, 1.822, 1.171], [12.077, 10.058, 0.028], [10.587, 10.783, 10.079], [1.419, 5.643, 8.998], [8.693, 8.447, 13.742], [4.436, 2.041, 7.79], [1.0, 13.13, 10.272], [2.683, 12.559, 8.626], [4.431, 5.808, 1.224], [11.59, 0.391, 10.22], [1.581, 13.568, 5.53], [7.102, 11.746, 2.557], [3.831, 3.979, 6.25], [10.166, 2.389, 13.377], [9.887, 7.23, 9.664], [11.348, 13.415, 1.34], [9.753, 5.184, 11.042], [5.466, 12.429, 6.223], [8.391, 13.543, 3.698], [1.359, 3.699, 12.15]], "Si": [[6.652, 8.757, 8.054], [10.475, 10.441, 3.795], [0.927, 12.519, 0.041], [14.116, 1.949, 12.934], [8.642, 10.876, 13.19], [7.88, 8.597, 10.057], [12.347, 1.825, 5.446], [12.167, 13.643, 5.15], [11.737, 12.414, 11.398], [13.842, 11.303, 11.11], [3.198, 3.099, 13.628], [10.569, 1.549, 1.41], [14.004, 13.06, 3.814], [11.561, 8.671, 10.652], [12.021, 4.313, 10.819], [9.053, 13.167, 7.67], [13.752, 13.676, 1.593], [10.682, 11.409, 7.741], [7.493, 13.733, 5.917], [10.577, 6.263, 7.523], [2.101, 5.57, 6.623], [12.132, 9.591, 2.399], [4.952, 3.353, 4.228], [10.621, 12.754, 3.582], [0.081, 10.555, 13.279], [7.524, 12.285, 9.24], [10.905, 2.58, 7.194], [5.975, 10.981, 8.077], [8.357, 10.784, 10.839], [10.765, 11.987, 13.55], [8.102, 1.616, 10.152], [2.292, 2.716, 1.633], [3.663, 13.96, 6.84], [9.834, 0.998, 8.695], [3.0, 9.389, 0.977], [12.673, 12.467, 7.142], [4.785, 7.277, 8.054]], "Te": [[8.276, 0.844, 12.544], [12.241, 7.829, 6.441], [9.555, 4.447, 6.055], [8.454, 9.526, 2.618], [3.772, 0.844, 12.691], [12.495, 4.404, 8.301], [2.427, 8.278, 3.169], [13.9, 5.785, 11.842], [13.885, 9.198, 9.671], [0.293, 4.89, 5.058], [0.354, 1.503, 6.899], [4.005, 1.334, 2.951], [5.959, 5.383, 6.937], [6.235, 5.276, 3.106], [2.951, 8.039, 6.476], [6.78, 7.523, 11.979], [0.902, 11.318, 6.914], [8.309, 1.728, 2.524], [7.671, 4.064, 9.882], [12.153, 7.112, 2.582], [6.045, 0.118, 9.751], [1.844, 3.048, 9.676], [4.102, 10.718, 9.771], [5.375, 8.441, 0.929], [6.7, 2.037, 6.074], [6.616, 12.104, 0.012], [1.827, 8.742, 13.001], [5.368, 4.264, 13.411], [8.257, 8.026, 6.182], [4.833, 11.29, 3.948], [2.027, 5.054, 2.559], [3.702, 6.581, 10.187], [9.312, 4.889, 13.626], [0.022, 10.533, 3.669], [3.185, 11.955, 0.92], [12.295, 3.155, 2.351]]}}, "run_times": ["melt and quench on a learned NEP in LAMMPS, and an anneal on PET-MAD-S 1.6, 6 runs (100 atoms): 1,222 to 1,264 s each on 4 vCPUs (AMD EPYC).", "r²SCAN+rVV10 relaxation in VASP, 6 runs (100 atoms): 279 to 862 s each on 16 vCPUs (AMD EPYC, Intel Xeon).", "r²SCAN response to a field in VASP, 2 runs (100 atoms): 2,330 to 2,380 s each on 16 vCPUs (AMD EPYC).", "r²SCAN+rVV10 force constants in VASP, 2 runs (100 atoms): 761 to 846 s each on 16 vCPUs (AMD EPYC).", "r²SCAN+rVV10 elastic constants in VASP, 6 runs (100 atoms): 599 to 2,266 s each on 16 vCPUs (AMD EPYC, Intel Xeon).", "HSE06 levels in VASP, 4 runs (100 atoms): 117 to 191 s each on 16 vCPUs (AMD EPYC, Intel Xeon).", "r²SCAN optical spectrum in VASP, 4 runs (100 atoms): 490 to 643 s each on 16 vCPUs (AMD EPYC).", "r²SCAN response to a field in VASP, with no result, 2 runs: 48 to 95 s each on 16 vCPUs (AMD EPYC, Intel Xeon)."]}